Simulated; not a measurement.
{"formula": "IrP3O9", "space_group": "P-1", "property": "point defect", "of": {"defect": "interstitial Li"}, "method": {"name": "r²SCAN supercell at one k-point, searched from several starting structures in PBEsol, corrected for its size, and set against HSE06's band edges", "program": "VASP 6.6.1, with our DFT code for the band edges and the permittivity, and pydefect 0.10.1 for the correction", "known_error": "This sort of defect wasn't checked systematically, but donors' levels deeper than 0.1 eV were 0.4 eV from measured ones on average, and anion vacancies' 0.6 eV; formation energies were 0.5 eV off for Schottky and Frenkel pairs, nearly all in halides, and a like calculation of neutral oxygen vacancies was 0.8 eV off."}, "notes": ["Charges from +1 to −1 were calculated, in a supercell of 104 atoms whose images lie 11.7 Å apart. There, at one mean-value k-point, away from Γ, VASP relaxed seven defect structures with PBEsol, and then, with r²SCAN, the best at each charge that the defect held. A relaxation stops, often at its first step in the second functional, once it is predicted to gain under 4 meV more in the first or 8 meV in the second, and that gain is counted. One that runs out of steps may have up to 50 meV left. The size correction (after Kumagai and Oba) uses a static permittivity of 4.5 to 4.6 by axis.", "The band edges are HSE06's, by our DFT code, 4.2 eV apart. Aligned by the mean electrostatic potential, HSE06's valence-band top lies 0.95 eV below r²SCAN's, and its conduction-band bottom 0.57 eV above r²SCAN's, whose gap is 2.71 eV with the supercell's settings. These values leave out spin–orbit coupling, which narrows the ground state's gap by 0.15 eV. Unless it is said below, a deep level stays put while those edges move, so its depth changes by that edge's shift.", "Only its likeliest places were calculated, so a lower one may have been missed. Only the nearest neighbours are listed, so longer bonds may be left out.", "The remaining notes are on the crystal's structure and ground state.", "In our tests on compounds of Rh, Ir, Pd, Pt or Au with oxygen or a halogen, the gap in r²SCAN was typically 30 to 50% narrower than HSE06's, which may itself be too wide.", "With spin–orbit coupling a gap in r²SCAN is usually too narrow, so it needn't be nearer the real one than the gap without."], "caution": "Some of these results are doubtful; see the notes after them.", "values": {"stable_charges": null, "transition_levels": null, "formation_energy_with_fermi_level_at_valence_band_top_eV": null, "formation_energy_with_fermi_level_in_mid_gap_eV": null}, "structure": {"cell": {"a": 5.012, "b": 7.053, "c": 10.382, "alpha": 98.48, "beta": 92.13, "gamma": 92.15}, "sites": [["Ir", "1a", 0, 0, 0], ["Ir", "1g", 0, 0.5, 0.5], ["P", "2i", 0.2363, 0.3076, 0.2303], ["P", "2i", 0.4767, 0.0478, 0.8202], ["P", "2i", 0.4997, 0.3349, 0.6411], ["O", "2i", 0.0858, 0.2925, 0.3505], ["O", "2i", 0.0904, 0.2688, 0.1003], ["O", "2i", 0.1873, 0.0789, 0.8429], ["O", "2i", 0.2042, 0.3538, 0.6254], ["O", "2i", 0.3297, 0.8779, 0.0689], ["O", "2i", 0.3385, 0.6613, 0.4769], ["O", "2i", 0.3807, 0.5133, 0.2387], ["O", "2i", 0.452, 0.8608, 0.3062], ["O", "2i", 0.485, 0.1721, 0.2305]], "relaxed_in": "r²SCAN", "starting_structure": "a calculated one from the Materials Project"}, "ground_state": {"method": "r²SCAN", "program": "our DFT code", "energy_above_hull_meV_per_atom": 0, "magnetic_order": "none"}, "notes_on_the_results": {"notes": ["The defect's levels aren't settled, since at a charge of −1 a run didn't finish or didn't settle.", "The study goes on without counting those runs of the defect, so none of the numbers below is settled. As the Fermi level rises through the gap, the defect's charge goes from +1 to 0, then −1. (+1/0) lies 2.51 eV above the valence-band top and 1.72 eV below the conduction-band bottom. (0/−1) lies 4.20 eV above the valence-band top and 0.03 eV below the conduction-band bottom. A missing state could only deepen the donor level.", "At a charge of +1, it has 3 O at 2.00 to 2.40 Å. At a charge of 0, with one unpaired electron and 84% of the atoms' spin on one Ir, it has 2 O at 1.91 to 1.95 Å. At a charge of −1, it has 3 O at 1.80 to 2.01 Å, and 2 O atoms have moved 0.8 to 1.0 Å off their sites.", "Formation energy, not settled: 2.29 eV with the Fermi level in mid-gap (0.18 eV at the valence-band top and 2.66 eV at the conduction-band bottom), under the conditions of growth that favour the defect most, with a chemical potential, counted from the element at 0 K, of −3.86 eV for Li, in equilibrium with elemental Ir and solid LiPO₃ from the Materials Project.", "At a charge of 0 the defect can capture a hole from the valence-band top, which frees 2.51 eV. Its luminescence isn't settled, since its levels aren't, so these numbers are only for information. The atoms then move, by 4.5 amu^½ Å in mass-weighted distance, and give 1.62 eV to phonons, so the emission peaks at 0.90 eV. Of that relaxation, 0.19 eV is the correction for the cell's size, mostly for the ions' polarisation beyond it. The motion and its forces are only those within the cell. By the forces that set off that motion, the phonons' mean energy is 57 meV, and so the Huang–Rhys factor is 29. That makes the band 0.71 eV wide at half its height in the cold, and 0.80 eV at 300 K. The two states' parabolas cross 0.12 eV up, which is the classical barrier to capture without light. Any error in HSE06's gap passes into these energies.", "At a charge of −1 at least one starting structure didn't settle, or rearranged the whole cell, and is left out. At a charge of −1 the defect has more electrons than its kind usually holds. The extra electrons may be trapped on the host's atoms beside it, and no run shows whether they would be lower if trapped far away. (0/−1) lies inside r²SCAN's own conduction band, and is in the gap only if it really stays put while that edge moves to HSE06's."]}, "run_times": {"this_property": ["Our DFT code, r²SCAN single point (26 atoms, 30 k-points): 19 s on 4 vCPUs (AMD EPYC).", "Our DFT code, HSE06 single point with band energies (26 atoms, 30 k-points, bands at 6 k-points): 3.2 min on 16 vCPUs (AMD EPYC).", "Our DFT code, r²SCAN single point with band energies (26 atoms, 64 k-points, bands at 4 k-points): 11 s on 16 vCPUs (AMD EPYC).", "Our DFT code, r²SCAN DFPT Γ-point phonons, permittivity and Born charges with their ground state (26 atoms, 48 k-points, further k-points of its own for the field's response): 98 s on 16 vCPUs (AMD EPYC).", "pydefect, finite-size charge corrections, 8 runs: 2 to 3 s each on 4 vCPUs, summing to 21 s.", "Its runs, timed or not, include those on the perfect crystal, and any on an element, but not those behind its hull of competing phases."]}}